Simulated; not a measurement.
{"material": "amorphous SiO₂/largely crystalline HfO₂ with an oxide layer of 50% Ba and 50% In", "family": "dipole layers between amorphous silica and largely crystalline hafnia", "design": {"dopant": "In", "codopant": "Ba", "share": 50}, "added_cations_1e14_per_cm2": {"Ba": 3.63, "In": 3.63}, "method": "Learned potentials made this structure. NEP89 quenched the two films, and PET-MAD relaxed them, and then, with every mass set to 25 u, melted the middle of the stack at 5000 K, held it at 3200 K for 4.5 ps, cooled it to 1400 K in 9 ps and then to 100 K, and relaxed it. r²SCAN at 500 eV (PAW, Γ point, dipole correction) then relaxed it for up to 12 steps, towards 0.12 eV/Å. Atoms tagged 0 stayed where the potentials put them, and those tagged 2 moved as one body. The undoped stacks' and crystalline oxides' values were calculated beforehand in the DFT code, with the same PAW files. A threshold shift is the vacuum step of a blank, which is the same stack with a layer of HfO₂, less this stack's.", "check_against_measurements": "This method missed its check: for six elements, differences between mean shifts were 0.32 V off, where 0.25 was allowed and predicting no change gives 0.44. That supports a large change's direction, and not its size. The other quantities are unchecked. No measured shift was compared for Ba. No measured shift was compared for In.", "limits": "There is no silicon channel, gate metal or fixed charge, and the layer was put at the interface by hand. The potentials have no explicit long-range electrostatics. PET-MAD's energies favour large dipoles more than r²SCAN's do, so it probably exaggerates differences between layers. The slab's free faces can set its gap. The melt's height is fixed by an assumed volume for each oxide, which the added thickness mostly repeats.", "note": "This is one small glass. Its step scatters from glass to glass by 0.6 to 1.2 V, depending on the layer, so only the mean of many is a prediction. A state's shares are as the DFT code divides it among the atoms, and another division would give other shares.", "zero_of_the_shifts": "The blank only adds HfO₂ to HfO₂, which should shift nothing, yet its vacuum step lies 0.26 ± 0.05 V from that of the stack with no layer, for an unknown cause. So the zero of these shifts is unsure by about that much, and those from the blank were mostly more negative than the measured ones.", "threshold_shift_of_all_cells_V": {"mean": -0.942, "standard_error": 0.076, "cells": 127, "mean_from_the_stack_with_no_layer": -0.672}, "r2SCAN": {"vacuum_step_hafnia_less_silica_eV": -0.911, "slab_gap_eV": 3.466, "highest_filled_state_shares": {"O": 0.96, "Si": 0.0, "Hf": 0.04, "In": 0.0, "Ba": 0.0}, "lowest_empty_state_shares": {"O": 0.56, "Si": 0.05, "Hf": 0.06, "In": 0.3, "Ba": 0.02}, "threshold_shift_V": -1.033, "largest_force_left_eV_per_angstrom": 0.077, "dopants": {"Ba": {"effective_coordination_number": 6.11, "oxygen_bond_angstrom": 2.772, "share_of_its_oxygens_on_Si": 0.5, "share_of_its_oxygens_on_Hf": 0.71}, "In": {"effective_coordination_number": 5.28, "oxygen_bond_angstrom": 2.153, "share_of_its_oxygens_on_Si": 0.4, "share_of_its_oxygens_on_Hf": 0.8}}, "Si_O_Si_bridges": 40, "oxygens_on_one_Si": 16, "O_O_bonds": 0}, "structure_from_the_learned_potentials": {"cell_angstrom": [10.5, 10.5, 29.0], "elements": "O O O O O Si Si O Si Si Si Si O O O O O O Si O O O Si O Si Si O Si Si O O O O O O Si O O O O Si O O O O Si Si Si O O O Si Si Si O O O O O O O Si O O O Si O O Si Si O O Hf Hf O Hf Hf O Hf O O O O O Hf O O O O Hf O O Hf Hf Hf Hf Hf O Hf O O Hf Hf O O O O O O O O Hf O O Hf O Hf O O O O O Hf O O Hf O O O O O Hf O O O O Hf O Hf O O O Hf O O O In Ba In O Ba O O In O Ba O O Ba O In O", "tags": "111000101010110100111100010011000101110011101011010100111101110001110000212121122211121111122121111122212111222222222221211111122122211121121222111111111111111111", "positions_angstrom": [[7.869, 0.452, 10.273], [1.58, 7.735, 9.864], [10.365, 7.989, 12.659], [3.056, 2.138, 5.171], [9.836, 2.84, 7.463], [6.588, 8.017, 8.42], [9.602, 7.743, 11.255], [6.633, 6.939, 7.216], [2.989, 8.28, 9.28], [5.746, 5.693, 6.728], [5.885, 3.647, 11.065], [9.728, 3.36, 5.909], [9.594, 9.002, 10.213], [3.171, 0.356, 11.604], [7.892, 8.933, 8.266], [0.686, 1.098, 12.597], [4.562, 0.267, 6.338], [6.863, 2.815, 7.403], [6.798, 6.488, 11.161], [2.308, 2.95, 11.824], [9.156, 1.512, 15.534], [6.326, 7.254, 9.823], [1.737, 2.535, 6.004], [1.404, 1.349, 7.08], [3.181, 6.99, 6.584], [1.07, 6.195, 9.82], [0.522, 5.616, 8.412], [4.098, 9.515, 7.204], [10.304, 8.01, 14.281], [4.06, 8.817, 13.224], [2.936, 9.624, 8.356], [5.341, 8.984, 8.094], [10.031, 4.957, 6.034], [7.795, 0.745, 13.09], [1.696, 6.51, 6.182], [2.277, 1.408, 12.454], [3.93, 8.557, 10.575], [4.918, 6.323, 14.856], [3.284, 7.019, 8.218], [5.412, 4.876, 8.089], [4.189, 9.601, 11.811], [0.46, 1.69, 9.56], [6.966, 4.87, 10.847], [1.871, 3.975, 6.773], [6.657, 2.419, 11.82], [6.883, 3.196, 5.809], [1.688, 10.306, 17.442], [2.892, 4.472, 11.781], [3.531, 8.483, 6.082], [4.501, 4.274, 11.589], [0.426, 2.668, 5.048], [6.218, 5.877, 13.959], [5.512, 3.273, 8.204], [0.095, 1.511, 8.036], [10.208, 6.316, 10.696], [8.102, 7.296, 11.632], [2.11, 5.149, 10.499], [2.981, 0.642, 17.839], [6.562, 4.777, 5.679], [5.726, 10.261, 11.749], [0.961, 0.173, 16.034], [8.753, 10.0, 9.177], [9.449, 0.382, 7.938], [4.343, 6.039, 6.003], [8.344, 2.953, 5.201], [7.027, 0.774, 11.676], [5.515, 2.835, 9.719], [5.867, 6.559, 12.481], [0.892, 5.282, 6.874], [4.426, 1.811, 5.962], [4.299, 2.592, 7.385], [5.72, 2.302, 5.113], [7.396, 1.837, 23.522], [0.276, 4.802, 19.337], [2.143, 0.693, 23.941], [0.137, 1.368, 20.133], [3.895, 1.844, 23.521], [5.298, 9.958, 20.069], [7.691, 2.652, 14.407], [2.14, 5.947, 23.949], [0.392, 3.097, 21.942], [9.143, 8.387, 23.89], [8.318, 7.904, 19.412], [9.118, 5.081, 20.384], [4.063, 4.374, 19.422], [5.647, 0.693, 23.944], [3.467, 6.356, 18.971], [9.734, 8.171, 17.296], [9.734, 3.182, 13.703], [0.546, 1.624, 14.585], [7.56, 10.38, 17.663], [0.39, 5.622, 22.134], [3.89, 7.097, 23.519], [3.695, 0.839, 19.725], [9.143, 9.754, 22.412], [7.357, 6.136, 20.003], [6.593, 8.939, 18.639], [5.801, 4.737, 20.314], [1.049, 7.06, 16.888], [9.388, 10.18, 20.36], [9.14, 5.945, 23.952], [0.392, 1.84, 23.522], [5.644, 9.758, 22.416], [8.23, 4.282, 15.845], [5.642, 5.949, 23.948], [2.013, 1.628, 20.311], [1.348, 3.153, 15.537], [2.409, 9.507, 20.251], [7.395, 0.372, 22.124], [5.642, 3.135, 23.896], [9.144, 3.132, 23.904], [2.142, 9.761, 22.412], [2.139, 8.388, 23.885], [0.392, 8.348, 21.932], [7.393, 7.094, 23.521], [0.392, 0.375, 22.126], [9.142, 4.504, 22.429], [7.402, 3.095, 21.943], [5.639, 8.389, 23.891], [0.354, 0.048, 18.451], [3.893, 8.349, 21.932], [2.081, 4.424, 20.162], [10.214, 8.588, 19.328], [2.703, 1.466, 14.005], [0.024, 5.284, 17.328], [8.25, 6.35, 16.516], [0.682, 6.857, 19.138], [7.397, 8.344, 21.934], [3.892, 5.621, 22.136], [2.725, 6.363, 16.108], [3.896, 0.375, 22.128], [5.643, 4.509, 22.426], [2.144, 3.134, 23.896], [1.894, 8.716, 17.666], [9.187, 9.059, 14.767], [4.647, 8.634, 17.916], [0.391, 7.096, 23.518], [10.032, 2.885, 19.065], [3.84, 8.117, 19.746], [9.141, 0.688, 23.942], [4.762, 4.568, 17.543], [7.395, 5.621, 22.135], [2.14, 4.508, 22.425], [3.894, 3.097, 21.939], [10.069, 6.556, 15.157], [7.455, 6.639, 14.648], [4.659, 6.613, 17.061], [7.163, 2.771, 18.019], [9.316, 10.206, 16.56], [2.617, 5.345, 13.099], [6.474, 9.537, 14.675], [6.4, 4.274, 13.821], [1.333, 8.184, 14.821], [3.064, 7.132, 14.08], [7.607, 5.431, 18.175], [9.96, 3.134, 11.092], [4.654, 2.439, 19.164], [6.748, 7.646, 16.975], [3.982, 3.316, 15.333], [5.798, 7.4, 19.902], [10.268, 4.384, 15.371], [6.308, 1.87, 15.476]]}, "structure_after_r2SCAN": {"cell_angstrom": [10.5, 10.5, 29.0], "elements": "O O O O O Si Si O Si Si Si Si O O O O O O Si O O O Si O Si Si O Si Si O O O O O O Si O O O O Si O O O O Si Si Si O O O Si Si Si O O O O O O O Si O O O Si O O Si Si O O Hf Hf O Hf Hf O Hf O O O O O Hf O O O O Hf O O Hf Hf Hf Hf Hf O Hf O O Hf Hf O O O O O O O O Hf O O Hf O Hf O O O O O Hf O O Hf O O O O O Hf O O O O Hf O Hf O O O Hf O O O In Ba In O Ba O O In O Ba O O Ba O In O", "tags": "111000101010110100111100010011000101110011101011010100111101110001110000212121122211121111122121111122212111222222222221211111122122211121121222111111111111111111", "positions_angstrom": [[7.86, 0.445, 10.25], [1.564, 7.757, 9.84], [10.393, 8.024, 12.581], [3.056, 2.138, 5.171], [9.836, 2.84, 7.463], [6.588, 8.017, 8.42], [9.607, 7.741, 11.209], [6.633, 6.939, 7.216], [2.984, 8.281, 9.273], [5.746, 5.693, 6.728], [5.898, 3.658, 11.075], [9.728, 3.36, 5.909], [9.604, 8.999, 10.174], [3.135, 0.364, 11.502], [7.892, 8.933, 8.266], [0.63, 1.122, 12.456], [4.562, 0.267, 6.338], [6.863, 2.815, 7.403], [6.798, 6.491, 11.122], [2.279, 2.969, 11.713], [9.102, 1.568, 15.411], [6.311, 7.251, 9.799], [1.737, 2.535, 6.004], [1.404, 1.349, 7.08], [3.181, 6.99, 6.584], [1.08, 6.213, 9.8], [0.522, 5.616, 8.412], [4.098, 9.515, 7.204], [10.27, 8.052, 14.198], [4.008, 8.864, 13.185], [2.936, 9.624, 8.356], [5.341, 8.984, 8.094], [10.031, 4.957, 6.034], [7.758, 0.701, 13.066], [1.696, 6.51, 6.182], [2.22, 1.421, 12.326], [3.929, 8.541, 10.558], [4.858, 6.315, 14.738], [3.284, 7.019, 8.218], [5.412, 4.876, 8.089], [4.158, 9.626, 11.764], [0.476, 1.699, 9.548], [6.979, 4.874, 10.818], [1.871, 3.975, 6.773], [6.682, 2.423, 11.824], [6.883, 3.196, 5.809], [1.607, 10.343, 17.275], [2.885, 4.476, 11.713], [3.531, 8.483, 6.082], [4.492, 4.265, 11.557], [0.426, 2.668, 5.048], [6.168, 5.917, 13.848], [5.512, 3.273, 8.204], [0.095, 1.511, 8.036], [10.22, 6.306, 10.677], [8.115, 7.279, 11.586], [2.155, 5.184, 10.426], [2.897, 0.685, 17.666], [6.562, 4.777, 5.679], [5.684, 10.293, 11.691], [0.904, 0.195, 15.855], [8.753, 10.001, 9.167], [9.449, 0.382, 7.938], [4.343, 6.039, 6.003], [8.344, 2.953, 5.201], [7.014, 0.759, 11.65], [5.554, 2.835, 9.719], [5.812, 6.61, 12.383], [0.892, 5.282, 6.874], [4.426, 1.811, 5.962], [4.299, 2.592, 7.385], [5.72, 2.302, 5.113], [7.254, 1.893, 23.315], [0.154, 4.856, 19.189], [2.001, 0.75, 23.734], [0.022, 1.431, 19.936], [3.753, 1.9, 23.314], [5.174, 10.011, 19.89], [7.631, 2.692, 14.269], [1.998, 6.004, 23.742], [0.251, 3.153, 21.736], [9.001, 8.443, 23.683], [8.222, 7.946, 19.244], [8.972, 5.117, 20.188], [3.934, 4.421, 19.242], [5.506, 0.75, 23.737], [3.336, 6.409, 18.774], [9.67, 8.191, 17.139], [9.668, 3.213, 13.543], [0.487, 1.665, 14.445], [7.444, 10.408, 17.444], [0.249, 5.679, 21.927], [3.749, 7.154, 23.312], [3.58, 0.912, 19.558], [9.002, 9.811, 22.205], [7.227, 6.191, 19.82], [6.496, 9.006, 18.498], [5.668, 4.799, 20.115], [1.002, 7.081, 16.786], [9.249, 10.244, 20.149], [8.999, 6.002, 23.745], [0.25, 1.896, 23.315], [5.502, 9.814, 22.209], [8.162, 4.307, 15.697], [5.501, 6.006, 23.741], [1.894, 1.696, 20.116], [1.274, 3.198, 15.394], [2.257, 9.569, 20.062], [7.254, 0.428, 21.917], [5.5, 3.192, 23.689], [9.002, 3.188, 23.697], [2.0, 9.817, 22.206], [1.998, 8.445, 23.678], [0.25, 8.405, 21.725], [7.252, 7.15, 23.314], [0.25, 0.432, 21.919], [9.001, 4.56, 22.222], [7.26, 3.151, 21.736], [5.497, 8.446, 23.684], [0.256, 0.103, 18.257], [3.752, 8.406, 21.726], [1.959, 4.471, 19.98], [10.129, 8.641, 19.18], [2.641, 1.492, 13.878], [-0.063, 5.318, 17.188], [8.195, 6.426, 16.389], [0.587, 6.902, 19.007], [7.256, 8.4, 21.727], [3.75, 5.678, 21.929], [2.664, 6.385, 15.978], [3.754, 0.432, 21.921], [5.501, 4.566, 22.219], [2.003, 3.191, 23.689], [1.813, 8.758, 17.55], [9.126, 9.08, 14.648], [4.558, 8.707, 17.719], [0.249, 7.152, 23.311], [9.927, 2.942, 18.872], [3.697, 8.179, 19.529], [9.0, 0.745, 23.735], [4.672, 4.608, 17.379], [7.253, 5.678, 21.928], [1.998, 4.564, 22.218], [3.753, 3.153, 21.732], [10.029, 6.584, 15.017], [7.399, 6.676, 14.531], [4.624, 6.654, 16.921], [7.057, 2.851, 17.858], [9.249, 10.249, 16.415], [2.585, 5.345, 13.027], [6.322, 9.639, 14.729], [6.366, 4.323, 13.651], [1.292, 8.232, 14.749], [3.006, 7.162, 13.99], [7.483, 5.486, 17.994], [9.901, 3.197, 11.002], [4.535, 2.497, 18.988], [6.677, 7.71, 16.832], [3.89, 3.414, 15.172], [5.663, 7.45, 19.692], [10.187, 4.424, 15.227], [6.225, 1.944, 15.325]]}, "run_times": ["melt and quench of 2 cells with the learned potential PET-MAD, 64 runs (162 atoms): 2,210 to 11,181 s each on 4 vCPUs (AMD EPYC, Intel Xeon).", "r²SCAN relaxation, 127 runs (162 atoms): 112 to 1,257 s each on 16 vCPUs (AMD EPYC, Intel Xeon).", "HSE06 single point, 4 runs (162 atoms): 539 to 985 s each on 16 vCPUs (AMD EPYC, Intel Xeon)."]}